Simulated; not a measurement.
{"formula": "Cs2K2IrO6", "space_group": "C2/m", "property": "magnetic ground state among collinear orders", "method": {"name": "r²SCAN", "program": "The DFT code, and the DFT code for spin–orbit coupling, in r²SCAN's locally collinear form", "known_error": "On insulators without a U in our tests, it told rightly whether a magnet has a net moment or is an antiferromagnet in 124 of 135, missed measured ordered moments by 0.4 μB on average, and gave an order to 9 of 22 that really have none. Its competing phases and elements may have used any of our builds. Put on one zero, their energies agreed within 0.13 meV per atom in nine of ten, but about one magnetic run in fifty ended in another state."}, "notes": ["The moments are spins alone, and a site's is that within a sphere whose radius is about 0.4 of its atom's shortest bond. That holds only a third to three quarters of a 4d or 5d ion's spin.", "A label such as O1 counts that element's sites, in the structure's order.", "The values with spin–orbit coupling rest on a further run, with no atom moved and the spins started along c. All the others leave it out.", "The ground state's two gaps alone don't show whether spin–orbit coupling has inverted the bands.", "The magnetic orders were compared without spin–orbit coupling, which is strong on Ir, and can change which is lowest."], "caution": "Some of these results are doubtful; see the notes after them.", "structure": {"cell": {"a": 6.585, "b": 10.599, "c": 6.755, "beta": 107.66}, "sites": [["Cs", "4g", 0, 0.1791, 0], ["K", "4h", 0, 0.3441, 0.5], ["Ir", "2c", 0, 0, 0.5], ["O", "4i", 0.1735, 0, 0.3265], ["O", "8j", 0.1736, 0.126, 0.666]], "relaxed_in": "r²SCAN", "starting_structure": "a calculated one from the Alexandria database"}, "values": {"magnetic_order": "antiferromagnetic", "kind_of_order_is_decided_in_this_method": false, "net_moment_μB_per_formula_unit": 0.0, "site_moments_μB": {"Ir": [0.32, -0.32], "O1": [0.12, -0.12], "O2": [0.16, -0.16]}, "with_spin_orbit": {"sizes_of_spin_moments_μB": {"Ir": 0.22, "O": {"from": 0.1, "to": 0.12}}}, "without_it_on_the_same_k_points": {"sizes_of_spin_moments_μB": {"Ir": 0.32, "O": {"from": 0.12, "to": 0.17}}}, "list_of_orders": [{"order": "the ground state's order (spins opposed in none of the Ir–Ir pairs at 6.24 Å and all at 6.75 Å)", "energy_meV_per_magnetic_atom": -0.3}, {"order": "parallel spins", "energy_meV_per_magnetic_atom": 0}, {"order": "spins opposed in half of the Ir–Ir pairs at 6.24 Å and none at 6.75 Å", "energy_meV_per_magnetic_atom": 3.4}, {"order": "spins opposed in half of the Ir–Ir pairs at 6.24 Å and all at 6.75 Å", "energy_meV_per_magnetic_atom": 5.2}, {"order": "spins opposed in all of the Ir–Ir pairs at 6.24 Å and all at 6.75 Å", "energy_meV_per_magnetic_atom": 8.5}]}, "ground_state": {"method": "r²SCAN", "program": "The DFT code, and the DFT code for spin–orbit coupling, in r²SCAN's locally collinear form", "energy_above_hull_meV_per_atom": 82}, "notes_on_the_results": {"notes": ["By their coarse meshes of k-points, the list's energies can be several meV off.", "The magnetic order is undecided, since the lowest states are too close to rank with confidence. One of them has a net moment of 1.0 μB per formula unit, and the values are for another. Spins are parallel out to 6.59 Å, and opposed in all of the Ir–Ir pairs at 6.75 Å and in all at 7.87 Å. The spins form alternating (001) layers, 6.4 Å apart. With its spins parallel, the net moment is 1.00 μB per formula unit, which counts the spin outside the spheres too.", "This is the lowest state found from eight collinear starts. The list's distances and energies, per Ir, are from rougher runs with fewer k-points, on the structure relaxed from parallel spins. With the full k-points, and relaxed only where that promised a gain, this state lies 0.3 meV per Ir below parallel spins. Relaxing this order promised next to no gain, so its structure is the one to which the parallel start relaxed. The list leaves out further states, from +8.9 up.", "Without a U, the gap in r²SCAN of a compound with moments on an open d shell can be several times too narrow.", "The two runs' gaps are 0.23 eV with the coupling and 0.17 eV without it. The gap with the coupling is given as it stands, so its difference from the ground state's own gap includes the change of PAW data. The spins' common axis was held where it started, and another may be lower in energy.", "With spin–orbit coupling, Ir's spin density can point many ways within each atom, and r²SCAN has no unique form for that. The run with it takes the locally collinear form, which follows the spin's direction at each point. The gap and Ir's spin can depend strongly on that choice, and on the code. The projected form, which is the DFT code's default and takes only the spin along one axis, tends to give narrower gaps, and the multicollinear form wider ones. None is known to be the most accurate.", "The integral of the spin density's size, whatever its direction, is 1.40 μB per formula unit with the coupling and 1.64 without it."]}}